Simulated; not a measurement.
{"formula": "Ba2LaTaO6", "space_group": "P2_1/c", "property": "point defect", "of": {"defect": "O vacancy", "site": ["O", "4e", 0.2029, 0.0045, 0.2737]}, "method": {"name": "DD-RSH-CAM supercell at one k-point, with the atoms held where r²SCAN left them after a search in PBEsol, and corrected for its size", "program": "VASP 6.6.1, with our DFT code for the band gap and the permittivities, and pydefect 0.10.1 for the correction", "known_error": "Seven anion vacancies' levels were 0.2 eV from measured ones on average."}, "notes": ["Charges from +2 to 0 were calculated, in a supercell of 80 atoms whose images lie 12.2 Å apart. There, at one mean-value k-point, away from Γ, VASP relaxed nine defect structures with PBEsol, and then, with r²SCAN, the best at each charge that the defect held. A relaxation stops, often at its first step in the second functional, once it is predicted to gain under 4 meV more in the first or 8 meV in the second, and that gain is counted. One that runs out of steps may have up to 50 meV left. The size correction (after Kumagai and Oba) uses a static permittivity of 31 to 47 by axis. Of three sites it is on the one that is lowest at a charge of +2, by 0.02 and 0.03 eV in PBEsol. Its other charges were started only there, and on another site its levels may differ.", "The remaining notes are on the crystal's structure and ground state.", "In a wide-gap oxide of Ti, V, Nb, Ta, Mo or W, the gap in r²SCAN is typically 0 to 15% below the measured edge of absorption, by our tests."], "caution": "Some of these results are doubtful; see the notes after them.", "values": {"host_band_gap_eV": 6.32, "stable_charges": [2, 1, 0], "further_charges_may_be_stable": true, "transition_levels": [{"charges": "+2/+1", "above_valence_band_eV": 4.34, "below_conduction_band_eV": 1.97}, {"charges": "+1/0", "above_valence_band_eV": 5.22, "below_conduction_band_eV": 1.1}]}, "structure": {"cell": {"a": 6.165, "b": 6.097, "c": 10.537, "beta": 125.15}, "sites": [["Ba", "4e", 0.2585, 0.0067, 0.752], ["La", "2a", 0, 0, 0], ["Ta", "2d", 0.5, 0, 0.5], ["O", "4e", 0.2029, 0.0045, 0.2737], ["O", "4e", 0.3053, 0.7222, 0.0387], ["O", "4e", 0.3227, 0.2395, 0.5391]], "relaxed_in": "r²SCAN", "starting_structure": "a calculated one from the Materials Project"}, "ground_state": {"method": "r²SCAN", "program": "our DFT code", "energy_above_hull_meV_per_atom": 0, "magnetic_order": "none"}, "notes_on_the_results": {"notes": ["VASP then ran DD-RSH-CAM on three of the defect's structures and on the perfect cell, with the atoms held. Those are the states that were stable in r²SCAN or might become so, and the hybrid hasn't tested any other charge. The valence-band top is the perfect cell's highest level, moved by r²SCAN's step from its k-point to the true top, and the gap of 6.3 eV is DD-RSH-CAM's by our DFT code. These values leave out spin–orbit coupling, which narrows the ground state's gap by 0.02 eV. DD-RSH-CAM's share of exact exchange falls from 100% at short range to 23% at long range, which is the inverse of the crystal's electronic permittivity, and is half way between at 0.3 Å. Where a band edge is made of d levels whose shell isn't full, DD-RSH-CAM's gap can be far too wide: by 1 to 3 eV in the monoxides from MnO to NiO (Liu et al., 2020, J. Phys.: Condens. Matter 32, 015502). In our tests it is 0.7 eV too wide in TiO₂, whose shell is empty, and in LiCoO₂, whose cobalt has no moment, it is 6.5 eV where HSE06 gives 4.2.", "As the Fermi level rises through the gap, the defect's charge goes from +2 to +1, then 0. (+2/+1) lies 4.34 eV above the valence-band top and 1.97 eV below the conduction-band bottom. (+1/0) lies 5.22 eV above the valence-band top and 1.10 eV below the conduction-band bottom. No negative state was found to be stable in the gap.", "Counting from the valence-band top, the study from r²SCAN's energies, in HSE06's gap of 5.1 eV, has (+2/+1) at 3.59 eV; (+1/0) at 4.43 eV. That puts (+2/+1) 1.50 eV and (+1/0) 0.66 eV below HSE06's conduction-band bottom.", "At a charge of +2, its nearest Ta (at first 2.00 Å away) moves about 0.1 Å outwards, and its nearest La (at first 2.39 Å away) moves about 0.05 Å outwards. At a charge of +1, with one unpaired electron and 62% of the atoms' spin on one Ta, one La, one Ba and one O, its nearest Ta (at first 2.00 Å away) moves about 0.1 Å outwards, and its nearest La (at first 2.39 Å away) moves about 0.05 Å outwards. At a charge of 0, its nearest Ta (at first 2.00 Å away) moves by under 0.05 Å on average, and its nearest La (at first 2.39 Å away) moves by under 0.05 Å on average.", "At a charge of +2, DD-RSH-CAM leaves a force of 0.7 eV/Å, net of any in the perfect cell, on an atom, so that state might gain up to some tenths of an eV by relaxing.", "No run was made at a negative charge, since the search stops where PBEsol shows no level of the defect's own for more electrons, so such a state isn't ruled out."]}, "run_times": {"this_property": ["Our DFT code, r²SCAN DFPT permittivity and Born charges with their ground state (20 atoms, 36 k-points, further k-points of its own for the field's response): 27 s on 16 vCPUs (AMD EPYC).", "Our DFT code, RPA@r²SCAN dielectric matrix at one q-point with its ground state (20 atoms, 2 k-points, 1,351 empty bands, 150 eV screening cutoff): 23 s on 16 vCPUs (AMD EPYC).", "Our DFT code, DD-RSH-CAM single point (20 atoms, 18 k-points): 37 s on 16 vCPUs (AMD EPYC).", "Our DFT code, DD-RSH-CAM's screened stand-in single point with band energies (20 atoms, 18 k-points, bands at 4 k-points): 85 s on 16 vCPUs (AMD EPYC).", "Our DFT code, r²SCAN single point (20 atoms, 36 k-points): 9 s on 4 vCPUs (AMD EPYC).", "Our DFT code, r²SCAN single point (20 atoms, 108 k-points): 12 s on 16 vCPUs (AMD EPYC).", "Our DFT code, HSE06 single point with band energies (20 atoms, 18 k-points, bands at 4 k-points): 1.7 min on 16 vCPUs (AMD EPYC).", "Our DFT code, r²SCAN single point with band energies (20 atoms, 75 k-points, bands at 4 k-points): 13 s on 4 vCPUs (AMD EPYC).", "Our DFT code, r²SCAN DFPT Γ-point phonons, permittivity and Born charges with their ground state (20 atoms, 36 k-points, further k-points of its own for the field's response): 80 s on 16 vCPUs (AMD EPYC).", "pydefect, finite-size charge corrections, 10 runs: 2 s each on 4 vCPUs, summing to 20 s.", "Its runs, timed or not, include those on the perfect crystal, and the semilocal search for the defect's structures."]}}